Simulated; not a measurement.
{"film": "amorphous In–Ga–Zn oxide (In:Ga:Zn = 2:3:1)", "defect": "an added H₂ molecule", "series": "H₂ molecules in amorphous In–Ga–Zn oxide (In:Ga:Zn = 2:3:1), from site to site", "method": "Plane-wave PAW DFT in our DFT code, at the one k-point (¼, ¼, ¼) and at the film's own fixed lattice. r²SCAN found the structures, with the middle of a smooth cutoff at 330 eV in the searches and then at 540 eV. HSE06, DD-PBE0 and HISS are single points at those structures, at 510 eV. DD-PBE0 has 1/ε∞ = 0.282 of exact exchange, by the film's calculated ε∞, and HISS is a double range-separated hybrid. An even number of electrons was relaxed without spin, and then tested for a lower magnetic state in r²SCAN, but in the hybrids only at saddles with a narrow gap. \"HSE06, relaxed\" is no single point, but has each structure converged again in HSE06. At each charge DFT relaxed starting structures about the site, and for a full shell that stayed there a learned potential proposed more. The lowest form at the site was taken, which needn't be the lowest in the cell. Where hops were searched, it then settled, step by step, into any lower minimum that it reaches with its electrons kept, either over less than 0.2 eV or, if that minimum is no hop away, by a way no higher than its lowest hop. Values are for the settled form unless they say otherwise. Only intact H₂ was searched, and a split pair may lie lower. Its turning is treated as a harmonic vibration, which is crude in a wide void. A formation energy has the Fermi level at the conduction edge, counts O from ½O₂ and H from ½H₂ at rest, and has Kumagai and Oba's correction for a charge's images. A level (q/q′) is the Fermi level at which those charges tie. Levels are counted from the same method's conduction edge in the perfect cell, with its atoms at rest, so a negative one is in the gap and a positive one in the band. That edge is at Γ, from a 2×2×2 mesh. Electrons that spread over more than a quarter of the atoms are the band's, and give no value. Atoms' shares and charges, lengths and harmonic wavenumbers are r²SCAN's. A free energy adds the ideal gas and three modes for each atom that comes or goes, and no other change in the film's vibrations or edges. To see whether the glass itself had relaxed, each full shell's form was undone, with any missing O put back in the best of up to 25 holes. A form one hop away wasn't, and may include such a gain. It's the end of one of the lowest few hops, and others may end lower. In, Ga and Zn count as bonded to O within 2.65, 2.35 and 2.5 Å, and to H within 2.45, 2.2 and 2.25. A bond to O is broken or made if it passes that by 0.15 Å on both sides. Coordinates are in Å from the O, the vacant site, the H or the middle of two H.", "film's_making": "The film is modelled by 8 cubic, periodic and stoichiometric cells of 174 atoms, with no surface and no hydrogen of their own. A learned potential cooled each from a melt, at 10 K/ps from 1,900 to 700 K, at no pressure. r²SCAN relaxed the cells to zero pressure, though a cube keeps a shear stress of about 1 GPa, and aged them: it put a vacancy (neutral, and +2) or a proton at each O, or a hydride beside each metal atom, relaxed, undid that and relaxed again, and kept any form that was over 0.04 eV lower with no O–O or metal–metal bond. A wider search can still find lower ones. A sputtered or ALD film isn't made so, and its structure may differ.", "known_errors": "At 34 sites r²SCAN's search was repeated with twice the effort and another seed. Of their 60 forms, 49 kept their energy within 0.05 eV. Seven came out lower, by up to 0.4 eV (about 30% of r²SCAN's gap), and four higher, by up to 0.75. Forms in five compositions were relaxed again in cells eight times as large, in r²SCAN at the lower cutoff and with no new search. Some bare vacancies then gave their electrons to the band, and fell by 0.4 to 1.5 eV (30% of r²SCAN's gap or more), so the small cell can hold forms that a film wouldn't. They were all three neutral ones whose filled level lay within 0.3 eV of the conduction edge, three of 13 from there to 0.7, and seven of nine at +1 within 0.6, but none of 13 deeper forms. With electrons kept at the defect, 39 levels moved by 0.05 eV (root mean square; 4% of that gap), and 81 formation energies by 0.06, but 20 others, in which more than five atoms move over 0.5 Å, by 0.18 (15%). At the same structures, 16 r²SCAN levels differed in VASP by 0.04 eV, and 40 formation energies by 0.07 (root mean squares; 3 and 5% of the gap). From each method's conduction edge, 29 levels lay on average 0.57 eV higher in r²SCAN than in the RPA with G₀W₀'s edge, and 0.40 higher in HSE06 (19 and 14% of G₀W₀'s gap). DD-PBE0's and HISS's differed from the RPA's by 2 and 5% of it (root mean squares), though their gaps are 17% wider.", "lab_check": "We found no measured energy of H₂ in such a film, so that is unchecked. In crystalline ZnO, r²SCAN's harmonic H–H stretch was 1.4% under the one that measured lines imply.", "cell": {"atoms": "In24 Ga36 Zn12 O102", "side_Å": 12.98, "film's_density_g/cm³": 5.81}, "site": "cell 7, site 109, an O that was chosen beside its cell's widest void", "cell's_gap_eV": {"r²SCAN": 1.61, "HSE06": 2.69, "DD-PBE0": 3.7, "HISS": 3.66, "HSE06, relaxed": 2.75}, "charges": [{"charge": "0", "starting_structures": "33, of which 4 went to another place or bonding", "hydrogen_is": "H₂", "hydrogen": [{"nearest_O_Å": 2.13, "other_H_Å": 0.75, "Bader_charge_e": 0.04}, {"nearest_O_Å": 2.281, "its_metals": "Ga at 2.20 Å (4 O)", "other_H_Å": 0.75, "Bader_charge_e": -0.05}], "from_the_chosen_site_Å": 2.44, "film's_change": {"furthest_move": "O by 0.20 Å"}, "atoms_within_3.5_Å_xyz": "H 0.16 -0.11 -0.32; H -0.16 0.11 0.32; Ga -0.88 1.79 -0.89; O 1.04 -1.96 -0.90; O 0.56 -0.87 2.25; O 0.63 1.53 -1.89; O -2.35 0.94 -0.20; Ga 1.11 -2.16 0.97; O -0.85 -2.55 0.83; O -0.24 2.76 0.68; O 2.47 1.24 0.72; Zn -0.85 -2.44 -1.30; Ga 1.25 2.19 1.68; Zn 2.50 1.29 -1.16; In -1.50 -1.29 2.38", "H's_wavenumbers_cm⁻¹": [4234, 767, 713, 505, 447, 298], "formation_energy_eV": {"r²SCAN": 0.44, "HSE06": 0.54, "DD-PBE0": 0.52, "HISS": 0.47, "HSE06, relaxed": 0.55}, "to_add_for_a_free_energy_eV": {"for its H, against 0.05 bar of H₂": {"100 °C": 0.64, "250 °C": 0.86, "400 °C": 1.08}}}], "notes": ["HSE06's relaxation of the perfect film moved an atom by 0.5 Å, so its formation energies may include a change of the film's own."], "note_on_the_runs": "A run of rough relaxations has up to four, with the time of all and the steps of the longest.", "run_times": ["rough r²SCAN relaxations of a search, in our DFT code, 5 runs (176 atoms): 237 to 532 s each on 8 vCPUs (AMD EPYC).", "relaxations with a learned potential, and not DFT (176 atoms): 7 s on one shared H100.", "rough r²SCAN relaxations of a search, in our DFT code, 5 runs (174 to 176 atoms): 70 to 724 s each on 4 vCPUs (AMD EPYC, Intel Xeon).", "r²SCAN relaxation and single point, in our DFT code (176 atoms): 271 s on 8 vCPUs (AMD EPYC).", "single points in HSE06, DD-PBE0, HISS, with the search for lower states, in our DFT code (176 atoms): 48 s on one H100.", "HSE06 relaxation and single point, in our DFT code (176 atoms): 29 s on one H100.", "r²SCAN force constants by finite differences, in our DFT code (176 atoms): 486 s on 8 vCPUs (AMD EPYC).", "the molecule H₂ in each method, in our DFT code (2 atoms): 59 s on one H200.", "rough r²SCAN relaxations of a search, in our DFT code (174 atoms): 10 s on one H200.", "r²SCAN relaxation and single point, in our DFT code (174 atoms): 14 s on one H200.", "single points in HSE06, DD-PBE0, HISS, with the search for lower states, in our DFT code (174 atoms): 54 s on one H200.", "HSE06 relaxation and single point, in our DFT code (174 atoms): 26 s on one H200.", "single points in r²SCAN, HSE06, DD-PBE0, HISS, with the search for lower states, in our DFT code (174 atoms): 125 s on one H200.", "single points in HSE06, with the search for lower states, in our DFT code (174 atoms): 35 s on one H200."]}